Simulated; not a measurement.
{"formula": "Al2SeS2", "space_group": "I4_1md", "property": "spin–orbit splittings at the band edges", "method": {"name": "r²SCAN with spin–orbit coupling", "program": "dft", "known_error": "In our tests on 11 semiconductors with no atom heavier than tellurium, r²SCAN's split-off energies were typically 5% under the measured ones (in Carrier and Wei, arXiv:cond-mat/0403409), while its gaps are usually too narrow, and its spin splittings have had only one test against measurement (Sakano et al., arXiv:1205.3005)."}, "notes": ["The bands, and so the gap, were made self-consistent with spin–orbit coupling, with no atom moved.", "Coordinates of k are in the reciprocal axes of the conventional cell.", "The remaining notes are on the crystal's structure and ground state.", "The gap in r²SCAN+rVV10 is typically 20 to 30% too narrow, by our tests."], "structure": {"cell": {"a": 6.825, "c": 10.322}, "sites": [["Al", "8b", 0, 0.2252, 0], ["Se", "4a", 0, 0, 0.6149], ["S", "8b", 0, 0.253, 0.219]], "relaxed_in": "r²SCAN+rVV10", "starting_structure": "a calculated one, made by putting other elements into a structure from the Materials Project or the Crystallography Open Database and relaxing it with the learned potential PET-OMat"}, "values": {"r²SCAN_gap_without_the_coupling_eV": 3.33, "r²SCAN_gap_with_the_coupling_eV": 3.3, "valence_top_at": "near k = (0.37, 0.37, 0)", "conduction_bottom_at": "Γ", "valence_spin_splitting_meV": 40, "conduction_spin_splitting_meV": 0, "conduction_spin_splitting_coefficient_α_eV_Å": 0.09}, "ground_state": {"method": "r²SCAN+rVV10", "program": "dft", "energy_above_hull_meV_per_atom": 20, "magnetic_order": "none"}, "notes_on_the_results": {"notes": ["Without the coupling, neither edge is a threefold level that lies clear of the other bands, so no split-off energy is given.", "Spins at the valence edge: the band's two branches lie 40 meV apart. The edge lies 0.163 Å⁻¹ from the zone-boundary point k = (0.5, 0.5, 0), where time reversal makes them meet, and 120 meV higher than the band there. That is more than the splitting, so the edge has been moved by something else, and no linear coefficient describes it. Close to that point the band's branches part by 2αk, with α of 1.32 eV Å along [1 1 0] and next to nothing across it, which doesn't count as the edge's.", "Spins at the conduction edge: the band's two branches lie within 1 meV of each other. Near Γ they part by 2αk, with a linear coefficient α of 0.09 eV Å across [0 0 1] and next to nothing along it. The spins circle round the point at right angles to k, in Rashba's pattern. Their component along any one axis makes up at most 50% of their squared length, with each direction of k weighted by its splitting squared. Rashba's pattern makes up 100% of the spins' squared length, with the same weights."]}, "run_times": {"this_property": ["r²SCAN single point, 2 runs (10 atoms): 13 s (75 k-points) and 13 s (200 k-points) on 4 vCPUs (AMD EPYC).", "r²SCAN single point with band energies, 2 runs (10 atoms, 75 k-points): 13 s (bands at 35 k-points) and 13 s (bands at 10 k-points) on 4 vCPUs (AMD EPYC).", "r²SCAN+SOC single point with band energies (10 atoms, 75 k-points, with a search for the band edges over many further k-points): 25 s on 16 vCPUs (AMD EPYC).", "Together these used 10 vCPU-minutes."]}}